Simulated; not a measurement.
{"formula": "Na2CaNpCl8", "space_group": "P2/m", "property": "relaxed structure and formation energy", "method": {"name": "r²SCAN+U (U = 1 eV on Np)", "program": "dft", "known_error": "On 18 oxides and halides of Np and Pu in our tests, each left out of the fit of its elements' energies, it missed measured formation enthalpies by 0.04 eV per atom on average, but, partly against estimated enthalpies, it put some halides 0.05 to 0.27 too low."}, "notes": ["A learned potential took the relaxation's first steps, and DFT finished it. No distortion of lower symmetry was looked for, except any that an order of spins or orbitals brings, so the crystal may be unstable against one.", "The values with spin–orbit coupling rest on a further run, with no atom moved and the spins started along c. All the others leave it out.", "The hull is built from a list of measured and predicted phases of these elements, in the same method. Most of those were relaxed by a learned potential and then loosely by DFT, which in a few left the potential's cell as it was.", "The energies of the metals with a U, and of O₂, F₂ and Cl₂, each have a shift that is fitted to measured formation enthalpies.", "In our tests on halides, partly against estimated enthalpies, the method favoured trivalent Np too much, by up to 0.25 eV per atom, which bears on the energy above the hull.", "A label such as Cl1 counts that element's sites, in the structure's order.", "The formation energy is relative to bcc Na, fcc Ca, Np's fitted energy and Cl₂'s fitted energy.", "Our list of phases has no other structure of this formula, so none was compared.", "The moments on neptunium are the spins alone, without the orbital moment, which opposes the spin and is usually as large or larger. The real moments on neptunium, and their order, may be quite different, or they may vanish.", "Neptunium has no stable isotope, so this crystal is radioactive.", "The formation energy isn't corrected for spin–orbit coupling.", "In our tests on NpO₂ and PuO₂, the gap in r²SCAN+U was 0.9 to 1.4 eV too narrow (against the measured gaps in McCleskey et al., J. Appl. Phys. 113, 013515, 2013).", "r²SCAN+U can choose the wrong magnetic order, or give one to a crystal that really has none."], "caution": "Some of these results are doubtful; see the notes after them.", "values": {"formation_energy_eV_per_atom": -2.228, "energy_above_hull_meV_per_atom": 36, "band_gap_eV": 2.01, "gap_is_direct": false, "least_direct_gap_eV": 2.03, "density_g_per_cm3": 2.95, "volume_Å3_per_atom": 28.45, "magnetic_order": "ferromagnetic", "kind_of_order_is_decided_in_this_method": false, "net_moment_μB_per_formula_unit": 3.0, "band_gap_with_spin_orbit_eV": 2.0, "dimensions_of_bonding": 3, "is_polar": false, "nearest_neighbours_Å": {"Np–Cl": 2.6, "Ca–Cl": 2.62, "Na–Cl": 2.68}, "neighbours": {"Na": "6 Cl (2 at 2.68, 2 at 2.87 and 2 at 2.91 Å) [NaCl₆ octahedron, angles 80 to 97°]", "Ca": "6 Cl (2 at 2.62 and 4 at 2.84 Å) [CaCl₆ octahedron, angles 77 to 103°]", "Np": "6 Cl (2 at 2.60 and 4 at 2.63 Å) [NpCl₆ octahedron, angles 85 to 95°]", "Cl1": "1 Ca at 2.62 Å and 2 Na at 2.68 Å", "Cl2": "1 Np at 2.60 Å and 2 Na at 2.87 Å", "Cl3": "1 Np at 2.63 Å, 1 Ca at 2.84 Å and 1 Na at 2.91 Å"}, "shortest_distances_of_other_pairs_Å": {"Na–Na": 3.92}, "lowest_mixture_of_other_formulas": [{"formula": "Na2NpCl6", "space_group": "P4_2/mnm", "share_of_atoms": 0.75, "formation_energy_eV_per_atom": -2.111, "structure_is_from": "Alexandria"}, {"formula": "CaCl2", "space_group": "Pbcn", "share_of_atoms": 0.25, "formation_energy_eV_per_atom": -2.724, "structure_is_from": "the Materials Project"}], "energy_above_that_mixture_meV_per_atom": 36}, "structure": {"cell": {"a": 6.288, "b": 8.315, "c": 6.538, "beta": 92.76}, "sites": [["Na", "2i", 0, 0.2358, 0], ["Ca", "1g", 0.5, 0, 0.5], ["Np", "1h", 0.5, 0.5, 0.5], ["Cl", "2m", 0.2294, 0, 0.1823], ["Cl", "2n", 0.2355, 0.5, 0.1812], ["Cl", "4o", 0.2812, 0.2664, 0.6622]], "relaxed_in": "r²SCAN+U (U = 1 eV on Np)", "before_relaxation": {"source": "a calculated one from the Alexandria database", "space_group": "P2/m", "cell": {"a": 6.485, "b": 8.389, "c": 6.632, "beta": 93.84}, "sites": [["Na", "2i", 0, 0.235, 0], ["Ca", "1g", 0.5, 0, 0.5], ["Np", "1h", 0.5, 0.5, 0.5], ["Cl", "2m", 0.2202, 0, 0.1923], ["Cl", "2n", 0.2271, 0.5, 0.1933], ["Cl", "4o", 0.2977, 0.2682, 0.6679]]}}, "notes_on_the_results": {"notes": ["Another state ties with parallel spins, which are shown by convention.", "The lowest orders that were compared lie within 1 meV per magnetic atom of each other, so in this method the crystal would order only below about 10 K, if at all, unless other pairs of spins couple more strongly.", "Through its 6 Cl, Na shares edges with 2 Na, and corners with 4 Ca and 4 Np. Through its 6 Cl, Ca shares edges with 2 Np, and corners with 8 Na. Through its 6 Cl, Np shares edges with 2 Ca, and corners with 8 Na.", "The magnetic order is undecided, since the lowest states are too close to rank with confidence.", "Occupations of the f shells' natural orbitals, out of 1 for each spin, with U = 1 eV on Np: Np, majority 1.00 × 3, 0.16, 0.15, 0.13, 0.00 and minority 0.10 × 2, 0.08, 0.03 × 3, 0.00. These 5f orbitals are found without spin–orbit coupling, which would mix them, so the real states are combinations of them.", "The electrons with a U may settle in several states, and this is the lowest that a search found in this cell.", "The band gap is indirect, from the zone-boundary point k = (0.5, 0, 0) to the zone-boundary point k = (0.5, 0.5, −0.5). Both edges of the gap belong to the majority spin. The least direct gap within one spin lies at a point near k = (0.3, 0.5, 0.03). Here k is in the reciprocal axes of the conventional cell."]}, "run_times": {"relaxation_and_ground_state": ["The learned potential PET-OMat, first guess at the structure, which DFT may not use (12 atoms): 7 s on 4 vCPUs (AMD EPYC).", "r²SCAN+U single point, 9 runs (12 atoms): from 22 s (16 k-points, spin-polarised, light settings) to 91 s (36 k-points, spin-polarised) on 4 vCPUs (Intel Xeon), summing to 8.4 min.", "r²SCAN+U single point, 9 runs (spin-polarised): from 25 s (24 atoms, 16 k-points, light settings) to 84 s (12 atoms, 108 k-points) on 16 vCPUs, summing to 5.7 min.", "r²SCAN+U search for the lowest filling of the orbitals, 2 runs (12 atoms, 8 k-points, spin-polarised, light settings): 42 to 43 s each on 4 vCPUs (Intel Xeon).", "r²SCAN+U relaxation (12 atoms, 36 k-points, spin-polarised, 9 steps): 2.4 min on 16 vCPUs (Intel Xeon).", "r²SCAN+U single point with band energies, 2 runs (12 atoms, 108 k-points, spin-polarised): 48 s (bands at 57 k-points) and 67 s (bands at 91 k-points) on 16 vCPUs (Intel Xeon).", "r²SCAN+U single point with band energies (12 atoms, 24 k-points, bands at 18 k-points, spin-polarised): 70 s on 4 vCPUs (Intel Xeon).", "r²SCAN+U+SOC single point with band energies (12 atoms, 24 k-points, bands at 18 k-points): 38 s on 16 vCPUs (AMD EPYC).", "Together these used 3.6 vCPU-hours."]}}